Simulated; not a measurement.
{"formula": "CsZnO", "space_group": "Immm", "property": "refractive index and optical absorption", "method": {"name": "r²SCAN+rVV10 by independent particles, moved to HSE06's gap, without excitons, local fields, phonons or spin–orbit coupling", "program": "dft", "known_error": "In our tests on 54 crystals with direct gaps over 1.2 eV, it missed the refractive index measured below the gap by 3% on average, while Abbe numbers were about a quarter too high, and absorption near the edge was often only half the measured."}, "notes": ["The onsets share the error of HSE06's gap. In our tests on 31 oxides and halides of Zn, Cd, Ga, In, Ge, Sn or Sb, HSE06's gap was nearly always narrower than the measured one, by 0.55 eV on average.", "Coordinates of k are in the reciprocal axes of the conventional cell.", "The remaining notes are on the crystal's structure and ground state.", "The gap of an oxide of Zn, Cd, In or tetravalent Sn in r²SCAN+rVV10 is often half the real one."], "structure": {"cell": {"a": 4.98, "b": 5.81, "c": 11.146}, "sites": [["Cs", "4i", 0, 0, 0.2992], ["Zn", "4e", 0.236, 0, 0], ["O", "4j", 0.5, 0, 0.128]], "relaxed_in": "r²SCAN+rVV10", "starting_structure": "a guess, made by putting other elements into another crystal's structure, and relaxing or resizing it with learned potentials"}, "values": {"refractive_index_at_long_wavelengths": 1.91, "electronic_permittivity": 3.66, "refractive_index_at_589_nm": 1.96, "refractive_index_at_589_nm_by_polarisation": {"along a": 2.06, "along b": 1.9, "along c": 1.98}, "birefringence_at_long_wavelengths": 0.102, "birefringence_at_589_nm": 0.159, "abbe_number": null, "onset_of_direct_absorption_at_1_per_μm_eV": 1.86, "onset_above_band_gap_eV": 0.01, "onset_of_direct_absorption_at_10_per_μm_eV": 3.73, "direct_absorption_at_589_nm_per_μm": 4.7, "efficiency_of_an_ideal_solar_cell_0.5_μm_thick_by_direct_absorption_percent": 25.1}, "ground_state": {"method": "r²SCAN+rVV10", "program": "dft", "energy_above_hull_meV_per_atom": 33, "magnetic_order": "none"}, "notes_on_the_results": {"notes": ["Every transition is moved up by 0.65 eV, which makes the least direct gap 1.86 eV, as in HSE06. That is also its band gap, to within 0.02 eV.", "The transition across r²SCAN+rVV10's least direct gap, at the zone-boundary point k = (0.5, 0.5, 0), is weak: its Kane energy 2|p|²/m is 0.42 eV, as a mean over polarisations (0.50 along a, 0.75 along b and 0.00 along c). The first transition at that point whose mean Kane energy is 1 eV or more lies 2.63 eV higher.", "Some polarisation reaches 1 per μm at 1.86 eV, and at 3.19 eV all of them do, a spread of 1.32 eV. By axis, it is first reached at 1.86 eV along a, 1.86 eV along b and 3.19 eV along c.", "Up to 9 eV, the mean ε₂, smoothed by 0.1 eV, has peaks of 0.93 at 2.0 eV, 2.8 at 4.5 eV and 2.8 at 6.1 eV.", "Light of 589 nm lies above the direct gap, so the index there is the real part of a complex one, which we haven't tested and which can change fast with the wavelength. The mean index doesn't rise from 656 nm to 486, where it is 2.24 and 1.96, so it has no Abbe number.", "Sunlight (AM1.5G) offers 18.2 mA/cm² above the band gap of 1.85 eV, of which a film 500 nm thick on a mirror, with no reflection at its front, absorbs 17.5. With only the radiative loss of a perfect absorber with that gap, a film's efficiency would be 25.1%."]}, "run_times": {"this_property": ["HSE06 single point with band energies (6 atoms, 135 k-points, bands at 4 k-points): 18 s on 16 vCPUs (AMD EPYC).", "r²SCAN+rVV10 single point with independent-particle optics (6 atoms, 120 k-points, 60-point k-mesh for the optics, 57 bands, k·p interpolation between the k-points): 16 s on 4 vCPUs (AMD EPYC).", "r²SCAN+rVV10 single point with independent-particle optics (6 atoms, 120 k-points, 1 k-point for the optics, 10 empty bands): 15 s on 4 vCPUs (AMD EPYC).", "Together these used 6.9 vCPU-minutes."]}}